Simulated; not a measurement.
{"material": "PdIn on ZnTe(001)", "family": "semiconductors under one contact", "design": {"semiconductor": "ZnTe", "face": "(001)", "contact": "PdIn"}, "name": "PdIn on ZnTe(001)", "semiconductor": "ZnTe", "semiconductor_face": "(001)", "contact": "PdIn", "contact_structure": "CsCl type", "contact_space_group": "Pm-3m", "spin": "none, so any magnetic order is left out", "terminating_element": null, "segregated_element": null, "method": "Periodic cells of alternating semiconductor and contact, each with two interfaces and its own orientation of the contact, which takes the strain. The learned potential PET-MAD chose each cell's endings and arrangement. Our DFT code then relaxed all but the semiconductor's middle in r²SCAN (PAW, 480 eV). A barrier joins r²SCAN's Fermi level to the bulk's HSE06 band edges through the electrostatic potential in that middle, with spin–orbit coupling in the valence edge. It and the interface energy are means of the cell's two interfaces. The interface energy is against the bulk semiconductor and the strained contact, whose strain energy is the learned potential's, at the chemical potentials given, which are in the middle of any range that is left free, and against the pure element for any added atoms. That with no reservoir has each cell at the potentials that favour it least, of those that the two crystals allow. A relaxation has settled once its forces are under 0.12 eV/Å and the next step promises under 0.03 eV, or once they are under 0.35 eV/Å and two steps have gained under 0.03 eV.", "check_against_measurements": {"summary": "The calculated electron barriers were compared with 84 published values, for cleanly laid metals and a few silicides on 16 semiconductors, and their difference between two semiconductors under one contact was 0.42 eV off (root mean square), or 0.38 eV without two partly finished cases. Diamond, SiC, GaN and ZnO were then set aside, as their barriers had been 0.6 to 1.2 eV off in separate checks of changing the contact, and on the other eleven it was 0.30 eV off, against 0.58 eV for predicting none, with barriers that were 0.16 eV too low on average, and nearly 0.4 eV on ZnS, ZnTe and CdTe. The difference between two contacts on one III–V crystal was worse than predicting none, and so was that between two nitrides or other such compounds on Si or Ge. On Ge, counting a later comparison, six of the seven contacts that were calculated under 0.35 eV measure 0.49 to 0.60. The ordered alloys, InAs, GaSb, AlSb, AlP, BP, BAs, BeTe, CdSe, the polar faces of CdS, compound contacts on any of these but Si and Ge, hole barriers, interface energies and the effect of changing the face are unchecked.", "properties": {"electron barrier": {"bar": "missed, with an error in a change of 0.42 eV, against a bar of 0.40 and 1.50 for predicting no change, once two partly finished cases are counted", "least_change_taken_as_resolved": "0.45 eV"}}, "failed": {"a barrier's change between two contacts on one III–V crystal": "an error in a change of 0.22 eV, against a bar of 0.40 and 0.17 for predicting no change", "a barrier's change between two nitrides or other such compounds on Si or Ge": "an error in a change of 0.36 eV, against a bar of 0.40 and 0.26 for predicting no change"}}, "notes": ["every interface is clean and at 0 K; the search lets the outer 3 to 4 Å of each crystal mix, which for a reactive metal can take up most or all of the contact, as that may be only 11 Å thick", "the search is short and can miss the lowest arrangement, and the barriers have no image lowering or band bending", "the k-mesh is shifted to leave out the zone's centre, so states at a band's very edge aren't sampled; a negative barrier means that the Fermi level lies in the band, and its size is rough", "VASP supplied the band edges' small steps from the k-mesh to the true extrema, and the spin–orbit shift"], "caution": "Some of these results are doubtful; see the notes after them.", "electron_barrier_eV": 1.27, "hole_barrier_eV": 0.69, "hse06_band_gap_eV": 1.96, "interface_energy_J_per_m2": 0.76, "interface_energy_with_no_reservoir_J_per_m2": 1.14, "values_are": "means over the cells", "cells_without_a_result": 0, "barrier_standard_error_eV": 0.07, "barrier_standard_error_is": "from the 0.14 eV by which such a contact's cells usually scatter", "chemical_potentials_against_the_elements_eV": {"Zn": -0.57, "Te": -0.57, "Pd": -0.57, "In": -0.57}, "cells": [{"contact_face": "(100)", "contact_strains_percent": [-6.4, -6.4], "area_angstrom2": 37.4, "formula": "In16Pd16Te18Zn16", "electron_barrier_eV": 1.35, "hole_barrier_eV": 0.61, "interface_energy_J_per_m2": 0.56, "k_mesh": [4, 4, 1], "largest_force_eV_per_angstrom": 0.043, "relaxation_settled": true, "thickest_mixed_layer_angstrom": 0.0, "contact_atoms": 32, "contact_atoms_over_3.6_angstrom_from_the_semiconductors": 24, "structure_from_the_learned_potential": {"lattice_angstrom": [[4.324, 4.324, 0.0], [-4.324, 4.324, 0.0], [0.01, -0.016, 41.916]], "species": ["In", "In", "In", "In", "Pd", "Pd", "Te", "Te", "Zn", "Zn", "Te", "Te", "Zn", "Zn", "Te", "Te", "Zn", "Zn", "Te", "Te", "Zn", "Zn", "Te", "Te", "Zn", "Zn", "Te", "Te", "Zn", "Zn", "Te", "Te", "Zn", "Zn", "Te", "Te", "Zn", "Zn", "Te", "Te", "Pd", "Pd", "In", "In", "In", "In", "Pd", "Pd", "Pd", "Pd", "In", "In", "In", "In", "Pd", "Pd", "Pd", "Pd", "In", "In", "In", "In", "Pd", "Pd", "Pd", "Pd"], "cartesian_positions_angstrom": [[-0.006, 2.167, -16.238], [2.156, 4.327, -16.196], [-0.006, 6.492, -16.238], [-2.168, 4.327, -16.193], [-0.005, 4.33, -14.591], [-0.006, 8.654, -14.591], [0.004, 2.168, -12.975], [0.004, 6.493, -12.979], [2.167, 2.166, -11.455], [-2.159, 2.167, -11.456], [-2.157, 4.328, -9.933], [2.166, 4.328, -9.934], [0.004, 8.65, -8.401], [0.004, 4.326, -8.401], [0.0, 2.163, -6.878], [0.001, 6.488, -6.88], [2.162, 6.486, -5.35], [2.162, 2.162, -5.35], [-2.162, 4.324, -3.822], [2.162, 4.324, -3.822], [4.324, 4.324, -2.293], [0.0, 4.324, -2.293], [0.0, 2.162, -0.764], [0.0, 6.486, -0.764], [2.162, 6.486, 0.764], [2.162, 2.162, 0.764], [-2.162, 4.324, 2.293], [2.162, 4.324, 2.293], [4.324, 4.324, 3.822], [0.0, 4.324, 3.822], [0.0, 2.162, 5.35], [0.0, 6.486, 5.35], [2.162, 6.484, 6.874], [2.162, 2.16, 6.874], [2.158, 4.321, 8.409], [-2.166, 4.321, 8.409], [-0.005, 4.324, 9.932], [-0.005, -0.0, 9.932], [0.002, 6.483, 11.455], [0.002, 2.159, 11.455], [-2.16, 6.472, 13.072], [2.164, 6.472, 13.072], [-2.161, 4.311, 14.675], [2.164, 4.311, 14.675], [0.001, 6.47, 14.72], [0.001, 2.147, 14.72], [0.003, 8.633, 16.515], [2.163, 6.472, 16.537], [-2.161, 6.472, 16.537], [0.002, 4.31, 16.516], [0.0, 2.148, 18.363], [-2.161, 4.31, 18.36], [2.163, 4.31, 18.359], [0.0, 6.472, 18.363], [0.002, 8.634, 20.147], [2.165, 6.472, 20.251], [-2.159, 6.473, 20.251], [0.003, 4.311, 20.146], [0.003, 2.15, 22.034], [-2.16, 4.311, 22.036], [2.164, 4.311, 22.038], [0.003, 6.473, 22.034], [0.005, 8.636, 23.862], [2.167, 6.475, 23.885], [-2.156, 6.472, 23.885], [0.004, 4.313, 23.864]]}, "structure_relaxed_in_r2scan": {"lattice_angstrom": [[4.324, 4.324, 0.0], [-4.324, 4.324, 0.0], [0.008, -0.019, 41.945]], "species": ["In", "In", "In", "In", "Pd", "Pd", "Te", "Te", "Zn", "Zn", "Te", "Te", "Zn", "Zn", "Te", "Te", "Zn", "Zn", "Te", "Te", "Zn", "Zn", "Te", "Te", "Zn", "Zn", "Te", "Te", "Zn", "Zn", "Te", "Te", "Zn", "Zn", "Te", "Te", "Zn", "Zn", "Te", "Te", "Pd", "Pd", "In", "In", "In", "In", "Pd", "Pd", "Pd", "Pd", "In", "In", "In", "In", "Pd", "Pd", "Pd", "Pd", "In", "In", "In", "In", "Pd", "Pd", "Pd", "Pd"], "cartesian_positions_angstrom": [[-0.006, 2.17, -16.214], [2.157, 4.331, -16.189], [-0.006, 6.494, -16.214], [-2.167, 4.331, -16.188], [-0.003, 4.332, -14.592], [-0.004, 8.655, -14.592], [0.001, 2.17, -12.965], [0.001, 6.493, -12.966], [2.164, 2.168, -11.454], [-2.16, 2.167, -11.454], [-2.16, 4.329, -9.926], [2.163, 4.329, -9.926], [0.002, 8.651, -8.402], [0.002, 4.327, -8.401], [0.0, 2.164, -6.876], [0.0, 6.489, -6.876], [2.162, 6.486, -5.35], [2.162, 2.162, -5.35], [-2.162, 4.324, -3.822], [2.162, 4.324, -3.822], [4.324, 4.324, -2.293], [0.0, 4.324, -2.293], [0.0, 2.162, -0.764], [0.0, 6.486, -0.764], [2.162, 6.486, 0.764], [2.162, 2.162, 0.764], [-2.162, 4.324, 2.293], [2.162, 4.324, 2.293], [4.324, 4.324, 3.822], [0.0, 4.324, 3.822], [0.0, 2.162, 5.35], [0.0, 6.486, 5.35], [2.162, 6.484, 6.875], [2.162, 2.16, 6.875], [2.159, 4.322, 8.398], [-2.164, 4.322, 8.398], [-0.003, 4.322, 9.925], [-0.003, -0.002, 9.925], [0.002, 6.483, 11.434], [0.002, 2.16, 11.434], [-2.16, 6.475, 13.059], [2.164, 6.475, 13.059], [-2.16, 4.312, 14.655], [2.164, 4.312, 14.655], [0.002, 6.472, 14.682], [0.002, 2.148, 14.682], [0.002, 8.634, 16.538], [2.164, 6.474, 16.485], [-2.16, 6.474, 16.485], [0.002, 4.31, 16.538], [0.002, 2.149, 18.381], [-2.16, 4.311, 18.346], [2.164, 4.311, 18.346], [0.002, 6.473, 18.381], [0.002, 8.635, 20.138], [2.164, 6.473, 20.271], [-2.16, 6.473, 20.271], [0.003, 4.311, 20.138], [0.003, 2.15, 22.029], [-2.159, 4.312, 22.063], [2.164, 4.312, 22.064], [0.003, 6.473, 22.028], [0.004, 8.635, 23.925], [2.165, 6.475, 23.872], [-2.159, 6.474, 23.872], [0.003, 4.312, 23.926]]}}, {"contact_face": "(100)", "contact_strains_percent": [-1.4, -1.4], "area_angstrom2": 93.5, "formula": "In35Pd32Te45Zn40", "electron_barrier_eV": 1.3, "hole_barrier_eV": 0.66, "interface_energy_J_per_m2": 0.83, "k_mesh": [4, 4, 1], "largest_force_eV_per_angstrom": 0.062, "relaxation_settled": true, "thickest_mixed_layer_angstrom": 0.0, "contact_atoms": 67, "contact_atoms_over_3.6_angstrom_from_the_semiconductors": 48, "structure_from_the_learned_potential": {"lattice_angstrom": [[4.324, 8.647, 0.0], [-8.647, 4.324, 0.0], [2.605, -1.037, 39.996]], "species": ["In", "In", "In", "In", "In", "In", "In", "In", "In", "Pd", "Pd", "Pd", "Pd", "Te", "Te", "Te", "Te", "Te", "Zn", "Zn", "Zn", "Zn", "Zn", "Te", "Te", "Te", "Te", "Te", "Zn", "Zn", "Zn", "Zn", "Zn", "Te", "Te", "Te", "Te", "Te", "Zn", "Zn", "Zn", "Zn", "Zn", "Te", "Te", "Te", "Te", "Te", "Zn", "Zn", "Zn", "Zn", "Zn", "Te", "Te", "Te", "Te", "Te", "Zn", "Zn", "Zn", "Zn", "Zn", "Te", "Te", "Te", "Te", "Te", "Zn", "Zn", "Zn", "Zn", "Zn", "Te", "Te", "Te", "Te", "Te", "Zn", "Zn", "Zn", "Zn", "Zn", "Te", "Te", "Te", "Te", "Te", "Zn", "Zn", "Zn", "Zn", "Zn", "Te", "Te", "Te", "Te", "Te", "Pd", "In", "In", "In", "In", "In", "In", "In", "In", "Pd", "Pd", "Pd", "Pd", "Pd", "Pd", "Pd", "Pd", "Pd", "In", "In", "In", "In", "In", "In", "In", "In", "In", "Pd", "Pd", "Pd", "Pd", "Pd", "Pd", "Pd", "Pd", "Pd", "In", "In", "In", "In", "In", "In", "In", "In", "In", "Pd", "Pd", "Pd", "Pd", "Pd", "Pd", "Pd", "Pd", "Pd"], "cartesian_positions_angstrom": [[-0.044, 10.266, -16.095], [0.043, 2.719, -16.099], [-2.757, 11.477, -16.027], [-5.88, 5.819, -16.036], [2.784, 8.703, -16.006], [-2.785, 4.271, -15.999], [1.517, 5.949, -15.802], [-1.52, 7.048, -15.793], [-4.314, 8.651, -15.394], [-0.581, 4.75, -14.527], [0.587, 8.24, -14.519], [-4.951, 3.945, -14.486], [-8.022, 4.719, -14.501], [-4.366, 6.372, -13.146], [-4.272, 10.932, -13.15], [0.049, 10.475, -12.964], [-0.036, 2.51, -12.97], [0.005, 6.492, -12.624], [-6.444, 6.574, -11.535], [-2.195, 10.731, -11.534], [-2.154, 2.167, -11.446], [-2.349, 6.492, -11.404], [2.358, 6.484, -11.407], [-6.484, 4.329, -10.058], [-6.427, 8.653, -9.897], [-2.213, 8.649, -9.898], [2.222, 8.661, -9.921], [-2.21, 4.317, -9.919], [-0.001, 4.338, -8.427], [0.01, 8.639, -8.43], [-4.387, 4.312, -8.419], [-8.578, 4.34, -8.416], [-4.32, 8.649, -8.32], [-0.01, 10.798, -6.897], [-4.33, 6.458, -6.866], [-4.316, 10.839, -6.865], [0.011, 2.178, -6.896], [0.0, 6.489, -6.894], [2.162, 6.486, -5.35], [-2.162, 2.162, -5.35], [-2.162, 6.486, -5.35], [-2.162, 10.809, -5.35], [-6.486, 6.486, -5.35], [2.162, 8.647, -3.822], [-2.162, 4.324, -3.822], [-2.162, 8.647, -3.822], [-6.486, 4.324, -3.822], [-6.486, 8.647, -3.822], [-4.324, 8.647, -2.293], [0.0, 0.0, -2.293], [0.0, 4.324, -2.293], [0.0, 8.647, -2.293], [-4.324, 4.324, -2.293], [-4.324, 10.809, -0.764], [0.0, 2.162, -0.764], [0.0, 6.486, -0.764], [0.0, 10.809, -0.764], [-4.324, 6.486, -0.764], [-2.162, 6.486, 0.764], [-2.162, 10.809, 0.764], [-6.486, 6.486, 0.764], [2.162, 6.486, 0.764], [-2.162, 2.162, 0.764], [-2.162, 8.647, 2.293], [-6.486, 4.324, 2.293], [-6.486, 8.647, 2.293], [2.162, 8.647, 2.293], [-2.162, 4.324, 2.293], [0.0, 4.324, 3.822], [0.0, 8.647, 3.822], [-4.324, 4.324, 3.822], [-4.324, 8.647, 3.822], [-8.647, 4.324, 3.822], [0.0, 6.486, 5.35], [0.0, 10.809, 5.35], [-4.324, 6.486, 5.35], [-4.324, 10.809, 5.35], [0.0, 2.162, 5.35], [-6.487, 6.516, 6.871], [2.168, 6.475, 6.866], [-2.164, 2.167, 6.877], [-2.168, 6.467, 6.866], [-2.162, 10.787, 6.869], [-6.514, 4.33, 8.367], [2.16, 8.631, 8.391], [-2.157, 4.325, 8.413], [-2.143, 8.62, 8.406], [-6.447, 8.666, 8.438], [-4.366, 4.404, 9.873], [4.311, 8.622, 9.906], [0.027, 4.395, 9.954], [0.038, 8.532, 9.946], [-4.258, 8.684, 9.984], [-0.157, 10.793, 11.254], [0.058, 2.178, 11.385], [-0.3, 6.465, 11.516], [-4.302, 6.453, 11.534], [-4.49, 10.85, 11.556], [-2.266, 2.489, 12.757], [-6.163, 6.153, 13.798], [-2.957, 4.931, 13.883], [1.062, 6.293, 14.002], [-3.122, 11.972, 13.947], [-4.225, 8.926, 13.991], [-0.262, 10.367, 14.079], [2.612, 8.933, 14.102], [-0.21, 3.357, 14.181], [-6.552, 8.438, 15.283], [-5.24, 4.085, 15.422], [-5.247, 11.164, 15.679], [-2.37, 9.953, 15.682], [0.394, 1.079, 15.751], [-2.401, 2.542, 15.746], [-3.991, 6.753, 15.683], [0.453, 8.323, 15.789], [-0.996, 5.467, 15.787], [-3.209, 4.699, 17.347], [-0.222, 3.299, 17.395], [-6.073, 6.171, 17.331], [-0.251, 10.552, 17.385], [2.613, 9.038, 17.422], [-3.139, 11.954, 17.401], [-1.787, 7.646, 17.176], [1.203, 6.092, 17.325], [-4.591, 9.038, 17.307], [-2.403, 2.631, 19.075], [0.478, 1.143, 19.062], [-5.343, 3.982, 19.146], [0.373, 8.253, 18.921], [3.27, 6.828, 19.035], [-2.408, 9.734, 18.966], [-1.045, 5.517, 18.954], [1.986, 4.007, 19.092], [-3.87, 6.909, 18.934], [-3.188, 4.826, 20.708], [-0.205, 3.389, 20.666], [-5.948, 6.185, 20.718], [-0.228, 10.387, 20.702], [2.52, 9.034, 20.663], [-3.241, 11.84, 20.68], [-1.729, 7.608, 20.703], [1.117, 6.176, 20.737], [-4.54, 9.049, 20.763], [-2.305, 2.743, 22.27], [0.432, 1.128, 22.175], [-5.447, 3.82, 22.285], [0.257, 8.097, 22.744], [3.147, 6.946, 22.432], [-2.345, 9.726, 22.419], [-1.069, 5.492, 22.415], [2.039, 3.99, 22.432], [-3.685, 7.14, 22.773]]}, "structure_relaxed_in_r2scan": {"lattice_angstrom": [[4.324, 8.647, 0.0], [-8.647, 4.324, 0.0], [2.612, -1.012, 39.994]], "species": ["In", "In", "In", "In", "In", "In", "In", "In", "In", "Pd", "Pd", "Pd", "Pd", "Te", "Te", "Te", "Te", "Te", "Zn", "Zn", "Zn", "Zn", "Zn", "Te", "Te", "Te", "Te", "Te", "Zn", "Zn", "Zn", "Zn", "Zn", "Te", "Te", "Te", "Te", "Te", "Zn", "Zn", "Zn", "Zn", "Zn", "Te", "Te", "Te", "Te", "Te", "Zn", "Zn", "Zn", "Zn", "Zn", "Te", "Te", "Te", "Te", "Te", "Zn", "Zn", "Zn", "Zn", "Zn", "Te", "Te", "Te", "Te", "Te", "Zn", "Zn", "Zn", "Zn", "Zn", "Te", "Te", "Te", "Te", "Te", "Zn", "Zn", "Zn", "Zn", "Zn", "Te", "Te", "Te", "Te", "Te", "Zn", "Zn", "Zn", "Zn", "Zn", "Te", "Te", "Te", "Te", "Te", "Pd", "In", "In", "In", "In", "In", "In", "In", "In", "Pd", "Pd", "Pd", "Pd", "Pd", "Pd", "Pd", "Pd", "Pd", "In", "In", "In", "In", "In", "In", "In", "In", "In", "Pd", "Pd", "Pd", "Pd", "Pd", "Pd", "Pd", "Pd", "Pd", "In", "In", "In", "In", "In", "In", "In", "In", "In", "Pd", "Pd", "Pd", "Pd", "Pd", "Pd", "Pd", "Pd", "Pd"], "cartesian_positions_angstrom": [[-0.055, 10.232, -16.105], [0.06, 2.731, -16.1], [-2.764, 11.479, -16.053], [-5.87, 5.808, -16.074], [2.765, 8.681, -16.013], [-2.764, 4.276, -16.022], [1.515, 5.92, -15.817], [-1.514, 7.043, -15.803], [-4.337, 8.664, -15.369], [-0.566, 4.736, -14.509], [0.568, 8.239, -14.508], [-4.923, 3.952, -14.516], [-8.038, 4.699, -14.517], [-4.375, 6.37, -13.152], [-4.263, 10.949, -13.135], [0.042, 10.513, -12.978], [-0.024, 2.466, -12.979], [-0.002, 6.491, -12.617], [-6.443, 6.567, -11.526], [-2.187, 10.744, -11.524], [-2.155, 2.167, -11.461], [-2.35, 6.489, -11.408], [2.349, 6.502, -11.409], [-6.479, 4.331, -10.036], [-6.423, 8.654, -9.901], [-2.218, 8.656, -9.898], [2.215, 8.671, -9.913], [-2.21, 4.313, -9.917], [-0.0, 4.338, -8.434], [0.006, 8.641, -8.432], [-4.38, 4.312, -8.417], [-8.582, 4.342, -8.418], [-4.321, 8.652, -8.321], [-0.009, 10.8, -6.888], [-4.327, 6.462, -6.862], [-4.319, 10.84, -6.862], [0.01, 2.178, -6.889], [0.001, 6.488, -6.889], [2.162, 6.486, -5.35], [-2.162, 2.162, -5.35], [-2.162, 6.486, -5.35], [-2.162, 10.809, -5.35], [-6.486, 6.486, -5.35], [2.162, 8.647, -3.822], [-2.162, 4.324, -3.822], [-2.162, 8.647, -3.822], [-6.486, 4.324, -3.822], [-6.486, 8.647, -3.822], [-4.324, 8.647, -2.293], [0.0, 0.0, -2.293], [0.0, 4.324, -2.293], [0.0, 8.647, -2.293], [-4.324, 4.324, -2.293], [-4.324, 10.809, -0.764], [0.0, 2.162, -0.764], [0.0, 6.486, -0.764], [0.0, 10.809, -0.764], [-4.324, 6.486, -0.764], [-2.162, 6.486, 0.764], [-2.162, 10.809, 0.764], [-6.486, 6.486, 0.764], [2.162, 6.486, 0.764], [-2.162, 2.162, 0.764], [-2.162, 8.647, 2.293], [-6.486, 4.324, 2.293], [-6.486, 8.647, 2.293], [2.162, 8.647, 2.293], [-2.162, 4.324, 2.293], [0.0, 4.324, 3.822], [0.0, 8.647, 3.822], [-4.324, 4.324, 3.822], [-4.324, 8.647, 3.822], [-8.647, 4.324, 3.822], [0.0, 6.486, 5.35], [0.0, 10.809, 5.35], [-4.324, 6.486, 5.35], [-4.324, 10.809, 5.35], [0.0, 2.162, 5.35], [-6.487, 6.509, 6.883], [2.17, 6.453, 6.874], [-2.164, 2.164, 6.881], [-2.17, 6.463, 6.87], [-2.163, 10.778, 6.882], [-6.514, 4.32, 8.376], [2.162, 8.619, 8.372], [-2.158, 4.322, 8.403], [-2.139, 8.606, 8.409], [-6.431, 8.65, 8.452], [-4.354, 4.375, 9.881], [4.295, 8.601, 9.9], [0.025, 4.377, 9.941], [0.064, 8.52, 9.94], [-4.238, 8.668, 10.003], [-0.207, 10.764, 11.259], [0.045, 2.159, 11.371], [-0.286, 6.458, 11.499], [-4.294, 6.404, 11.571], [-4.494, 10.826, 11.575], [-2.285, 2.5, 12.733], [-6.15, 6.154, 13.813], [-2.998, 4.888, 13.963], [1.061, 6.3, 13.987], [-3.114, 11.966, 13.981], [-4.303, 8.981, 14.07], [-0.266, 10.409, 14.1], [2.641, 8.964, 14.131], [-0.248, 3.347, 14.167], [-6.632, 8.393, 15.366], [-5.25, 4.105, 15.471], [-5.276, 11.186, 15.755], [-2.386, 9.924, 15.715], [0.463, 1.125, 15.732], [-2.432, 2.542, 15.81], [-3.953, 6.8, 15.722], [0.49, 8.343, 15.773], [-0.972, 5.475, 15.774], [-3.195, 4.708, 17.363], [-0.217, 3.305, 17.386], [-6.045, 6.17, 17.343], [-0.262, 10.572, 17.396], [2.639, 9.052, 17.422], [-3.138, 11.968, 17.402], [-1.762, 7.651, 17.178], [1.206, 6.117, 17.344], [-4.591, 9.047, 17.341], [-2.397, 2.6, 19.054], [0.492, 1.158, 19.061], [-5.353, 4.008, 19.154], [0.387, 8.3, 18.906], [3.264, 6.863, 19.046], [-2.399, 9.745, 18.934], [-1.032, 5.528, 18.937], [1.974, 4.01, 19.054], [-3.854, 6.897, 18.948], [-3.182, 4.817, 20.7], [-0.196, 3.384, 20.636], [-5.946, 6.205, 20.717], [-0.216, 10.408, 20.707], [2.54, 9.048, 20.661], [-3.242, 11.854, 20.654], [-1.71, 7.629, 20.697], [1.12, 6.208, 20.734], [-4.537, 9.049, 20.734], [-2.289, 2.708, 22.26], [0.45, 1.138, 22.204], [-5.465, 3.874, 22.279], [0.216, 8.103, 22.764], [3.195, 6.931, 22.387], [-2.366, 9.792, 22.356], [-1.038, 5.452, 22.335], [2.013, 4.015, 22.388], [-3.643, 7.151, 22.729]]}}, {"contact_face": "(110)", "contact_strains_percent": [4.6, -1.4], "area_angstrom2": 93.5, "formula": "In34Pd33Te40Zn35", "electron_barrier_eV": 1.21, "hole_barrier_eV": 0.75, "interface_energy_J_per_m2": 0.77, "rough_electron_barriers_at_the_semiconductors_upper_and_lower_faces_from_the_field_in_its_middle_eV": [1.11, 1.3], "k_mesh": [4, 4, 1], "largest_force_eV_per_angstrom": 0.049, "relaxation_settled": true, "thickest_mixed_layer_angstrom": 0.0, "contact_atoms": 67, "contact_atoms_over_3.6_angstrom_from_the_semiconductors": 49, "structure_from_the_learned_potential": {"lattice_angstrom": [[4.324, 8.647, 0.0], [-8.647, 4.324, 0.0], [-6.158, -2.247, 37.102]], "species": ["In", "In", "In", "In", "In", "In", "Pd", "Pd", "Pd", "Pd", "Pd", "Pd", "Pd", "Pd", "Pd", "Pd", "Pd", "Pd", "In", "In", "In", "In", "In", "In", "Te", "Te", "Te", "Te", "Te", "Zn", "Zn", "Zn", "Zn", "Zn", "Te", "Te", "Te", "Te", "Te", "Zn", "Zn", "Zn", "Zn", "Zn", "Te", "Te", "Te", "Te", "Te", "Zn", "Zn", "Zn", "Zn", "Zn", "Te", "Te", "Te", "Te", "Te", "Zn", "Zn", "Zn", "Zn", "Zn", "Te", "Te", "Te", "Te", "Te", "Zn", "Zn", "Zn", "Zn", "Zn", "Te", "Te", "Te", "Te", "Te", "Zn", "Zn", "Zn", "Zn", "Zn", "Te", "Te", "Te", "Te", "Te", "Zn", "Zn", "Zn", "Zn", "Zn", "Te", "Te", "Te", "Te", "Te", "In", "In", "In", "Pd", "Pd", "In", "Pd", "In", "Pd", "Pd", "In", "In", "Pd", "Pd", "Pd", "Pd", "In", "In", "In", "Pd", "Pd", "Pd", "Pd", "Pd", "Pd", "In", "In", "In", "In", "In", "In", "Pd", "Pd", "Pd", "Pd", "Pd", "Pd", "In", "In", "In", "In", "In", "In"], "cartesian_positions_angstrom": [[2.946, 7.98, -14.78], [-2.821, 10.764, -14.761], [-5.005, 6.501, -14.696], [0.801, 3.613, -14.703], [0.03, 9.323, -14.728], [-2.138, 5.0, -14.691], [-7.454, 5.058, -14.618], [-2.384, 7.858, -14.597], [-1.788, 2.235, -14.58], [-4.627, 3.606, -14.542], [-5.452, 9.524, -14.616], [0.502, 6.519, -14.455], [-4.223, 11.608, -12.634], [-3.543, 5.872, -12.519], [1.592, 8.805, -12.544], [-0.575, 4.382, -12.511], [-1.381, 10.121, -12.504], [-6.41, 7.247, -12.448], [-3.94, 8.706, -12.453], [-0.252, 1.537, -12.349], [-6.028, 4.444, -12.329], [-3.26, 2.819, -12.238], [-1.026, 7.17, -12.238], [1.953, 6.011, -12.106], [-2.287, 4.54, -10.118], [-1.99, 8.836, -10.02], [2.178, 8.517, -9.934], [-6.512, 8.388, -9.956], [-6.52, 3.918, -9.657], [-0.077, 4.326, -8.501], [-4.284, 8.667, -8.506], [-4.32, 4.373, -8.366], [4.256, 8.68, -8.347], [0.091, 8.7, -8.368], [0.029, 10.839, -6.848], [-4.303, 6.54, -6.895], [-4.335, 10.782, -6.882], [-0.028, 2.209, -6.888], [-0.013, 6.479, -6.922], [2.162, 6.486, -5.35], [-2.162, 2.162, -5.35], [-2.162, 6.486, -5.35], [-2.162, 10.809, -5.35], [-6.486, 6.486, -5.35], [2.162, 8.647, -3.822], [-2.162, 4.324, -3.822], [-2.162, 8.647, -3.822], [-6.486, 4.324, -3.822], [-6.486, 8.647, -3.822], [-4.324, 8.647, -2.293], [0.0, 0.0, -2.293], [0.0, 4.324, -2.293], [0.0, 8.647, -2.293], [-4.324, 4.324, -2.293], [-4.324, 10.809, -0.764], [0.0, 2.162, -0.764], [0.0, 6.486, -0.764], [0.0, 10.809, -0.764], [-4.324, 6.486, -0.764], [-2.162, 6.486, 0.764], [-2.162, 10.809, 0.764], [-6.486, 6.486, 0.764], [2.162, 6.486, 0.764], [-2.162, 2.162, 0.764], [-2.162, 8.647, 2.293], [-6.486, 4.324, 2.293], [-6.486, 8.647, 2.293], [2.162, 8.647, 2.293], [-2.162, 4.324, 2.293], [0.0, 4.324, 3.822], [0.0, 8.647, 3.822], [-4.324, 4.324, 3.822], [-4.324, 8.647, 3.822], [-8.647, 4.324, 3.822], [0.0, 6.486, 5.35], [0.0, 10.809, 5.35], [-4.324, 6.486, 5.35], [-4.324, 10.809, 5.35], [0.0, 2.162, 5.35], [-6.491, 6.486, 6.857], [2.163, 6.488, 6.882], [-2.159, 2.147, 6.873], [-2.156, 6.493, 6.861], [-2.166, 10.81, 6.863], [-2.199, 4.327, 8.391], [-6.603, 4.328, 8.395], [-2.116, 8.654, 8.399], [2.159, 4.303, 8.406], [2.24, 8.646, 8.436], [-4.442, 4.357, 9.814], [-4.28, 8.716, 9.882], [0.063, 8.671, 9.908], [-0.039, 4.14, 9.887], [-4.316, 12.956, 10.127], [-4.383, 6.509, 11.366], [0.232, 6.4, 11.332], [-4.242, 2.262, 11.378], [-4.325, 10.695, 11.601], [-0.13, 2.201, 11.672], [-2.201, 5.525, 12.98], [-6.424, 7.546, 13.183], [-1.924, 10.051, 13.243], [-2.396, 2.821, 13.288], [2.228, 6.042, 13.32], [1.98, 8.765, 13.562], [-0.55, 7.662, 13.543], [-4.261, 3.596, 15.26], [-4.75, 6.495, 15.555], [-1.839, 4.919, 15.546], [-4.873, 9.495, 15.401], [-7.108, 5.039, 15.404], [0.214, 9.491, 15.594], [3.503, 7.948, 15.649], [1.327, 3.71, 15.632], [-2.404, 10.973, 15.678], [-2.265, 7.816, 15.549], [-1.173, 2.187, 15.568], [0.702, 6.377, 15.56], [2.211, 5.642, 17.809], [-0.023, 1.189, 17.901], [-0.781, 6.996, 17.85], [-2.944, 2.708, 17.721], [-3.663, 8.51, 17.818], [-5.763, 4.198, 17.807], [-3.957, 11.362, 17.937], [-6.156, 7.044, 17.863], [1.743, 8.497, 17.752], [-0.363, 4.145, 17.83], [-1.125, 9.909, 17.9], [-3.295, 5.578, 17.783], [0.895, 3.105, 20.106], [3.043, 7.58, 20.106], [-1.945, 4.621, 20.064], [0.233, 8.913, 20.121], [-4.821, 6.061, 20.061], [-2.668, 10.34, 20.173], [-5.174, 9.059, 20.168], [-7.258, 4.675, 20.19], [0.638, 6.144, 20.136], [-1.588, 1.84, 20.148], [-2.269, 7.605, 20.14], [-4.433, 3.283, 20.128]]}, "structure_relaxed_in_r2scan": {"lattice_angstrom": [[4.324, 8.647, 0.0], [-8.647, 4.324, 0.0], [-6.189, -2.294, 37.066]], "species": ["In", "In", "In", "In", "In", "In", "Pd", "Pd", "Pd", "Pd", "Pd", "Pd", "Pd", "Pd", "Pd", "Pd", "Pd", "Pd", "In", "In", "In", "In", "In", "In", "Te", "Te", "Te", "Te", "Te", "Zn", "Zn", "Zn", "Zn", "Zn", "Te", "Te", "Te", "Te", "Te", "Zn", "Zn", "Zn", "Zn", "Zn", "Te", "Te", "Te", "Te", "Te", "Zn", "Zn", "Zn", "Zn", "Zn", "Te", "Te", "Te", "Te", "Te", "Zn", "Zn", "Zn", "Zn", "Zn", "Te", "Te", "Te", "Te", "Te", "Zn", "Zn", "Zn", "Zn", "Zn", "Te", "Te", "Te", "Te", "Te", "Zn", "Zn", "Zn", "Zn", "Zn", "Te", "Te", "Te", "Te", "Te", "Zn", "Zn", "Zn", "Zn", "Zn", "Te", "Te", "Te", "Te", "Te", "In", "In", "In", "Pd", "Pd", "In", "Pd", "In", "Pd", "Pd", "In", "In", "Pd", "Pd", "Pd", "Pd", "In", "In", "In", "Pd", "Pd", "Pd", "Pd", "Pd", "Pd", "In", "In", "In", "In", "In", "In", "Pd", "Pd", "Pd", "Pd", "Pd", "Pd", "In", "In", "In", "In", "In", "In"], "cartesian_positions_angstrom": [[2.941, 7.981, -14.773], [-2.803, 10.783, -14.749], [-5.011, 6.514, -14.656], [0.807, 3.609, -14.646], [0.036, 9.321, -14.698], [-2.123, 4.988, -14.68], [-7.447, 5.033, -14.641], [-2.414, 7.838, -14.65], [-1.789, 2.203, -14.619], [-4.623, 3.607, -14.587], [-5.43, 9.524, -14.656], [0.464, 6.462, -14.508], [-4.231, 11.586, -12.648], [-3.518, 5.888, -12.526], [1.617, 8.728, -12.517], [-0.595, 4.395, -12.479], [-1.416, 10.134, -12.506], [-6.405, 7.216, -12.404], [-3.932, 8.698, -12.476], [-0.254, 1.512, -12.381], [-6.007, 4.439, -12.335], [-3.263, 2.767, -12.26], [-0.994, 7.215, -12.287], [1.935, 5.973, -12.154], [-2.285, 4.525, -10.134], [-2.007, 8.761, -10.007], [2.18, 8.584, -9.899], [-6.516, 8.436, -9.946], [-6.519, 3.891, -9.665], [-0.102, 4.34, -8.506], [-4.277, 8.672, -8.494], [-4.332, 4.366, -8.373], [4.282, 8.708, -8.353], [0.082, 8.701, -8.359], [0.028, 10.839, -6.836], [-4.308, 6.537, -6.893], [-4.335, 10.797, -6.877], [-0.023, 2.224, -6.88], [-0.014, 6.481, -6.906], [2.162, 6.486, -5.35], [-2.162, 2.162, -5.35], [-2.162, 6.486, -5.35], [-2.162, 10.809, -5.35], [-6.486, 6.486, -5.35], [2.162, 8.647, -3.822], [-2.162, 4.324, -3.822], [-2.162, 8.647, -3.822], [-6.486, 4.324, -3.822], [-6.486, 8.647, -3.822], [-4.324, 8.647, -2.293], [0.0, 0.0, -2.293], [0.0, 4.324, -2.293], [0.0, 8.647, -2.293], [-4.324, 4.324, -2.293], [-4.324, 10.809, -0.764], [0.0, 2.162, -0.764], [0.0, 6.486, -0.764], [0.0, 10.809, -0.764], [-4.324, 6.486, -0.764], [-2.162, 6.486, 0.764], [-2.162, 10.809, 0.764], [-6.486, 6.486, 0.764], [2.162, 6.486, 0.764], [-2.162, 2.162, 0.764], [-2.162, 8.647, 2.293], [-6.486, 4.324, 2.293], [-6.486, 8.647, 2.293], [2.162, 8.647, 2.293], [-2.162, 4.324, 2.293], [0.0, 4.324, 3.822], [0.0, 8.647, 3.822], [-4.324, 4.324, 3.822], [-4.324, 8.647, 3.822], [-8.647, 4.324, 3.822], [0.0, 6.486, 5.35], [0.0, 10.809, 5.35], [-4.324, 6.486, 5.35], [-4.324, 10.809, 5.35], [0.0, 2.162, 5.35], [-6.491, 6.488, 6.865], [2.161, 6.487, 6.89], [-2.158, 2.146, 6.881], [-2.155, 6.495, 6.869], [-2.166, 10.806, 6.868], [-2.2, 4.328, 8.392], [-6.604, 4.324, 8.39], [-2.122, 8.656, 8.401], [2.151, 4.303, 8.406], [2.243, 8.645, 8.436], [-4.448, 4.346, 9.814], [-4.29, 8.719, 9.89], [0.065, 8.665, 9.905], [-0.046, 4.125, 9.9], [-4.309, 12.941, 10.137], [-4.39, 6.501, 11.36], [0.216, 6.4, 11.323], [-4.252, 2.247, 11.378], [-4.314, 10.689, 11.618], [-0.114, 2.19, 11.68], [-2.207, 5.51, 12.983], [-6.4, 7.514, 13.206], [-1.895, 10.051, 13.289], [-2.416, 2.795, 13.312], [2.203, 6.054, 13.324], [2.003, 8.753, 13.541], [-0.524, 7.635, 13.557], [-4.279, 3.652, 15.277], [-4.78, 6.502, 15.559], [-1.799, 4.895, 15.556], [-4.882, 9.491, 15.391], [-7.134, 5.026, 15.404], [0.322, 9.57, 15.565], [3.447, 7.929, 15.673], [1.303, 3.697, 15.63], [-2.419, 10.982, 15.697], [-2.266, 7.779, 15.52], [-1.196, 2.177, 15.597], [0.704, 6.36, 15.6], [2.243, 5.654, 17.829], [-0.029, 1.146, 17.883], [-0.833, 6.967, 17.844], [-2.966, 2.726, 17.757], [-3.659, 8.527, 17.736], [-5.754, 4.193, 17.825], [-3.948, 11.357, 17.959], [-6.164, 7.054, 17.864], [1.717, 8.494, 17.777], [-0.355, 4.134, 17.83], [-1.116, 9.883, 17.866], [-3.307, 5.578, 17.774], [0.913, 3.154, 20.112], [3.083, 7.671, 20.14], [-1.927, 4.663, 20.059], [0.218, 8.952, 20.152], [-4.804, 6.106, 20.062], [-2.613, 10.37, 20.179], [-5.15, 9.061, 20.137], [-7.251, 4.694, 20.159], [0.654, 6.165, 20.091], [-1.584, 1.859, 20.122], [-2.281, 7.614, 20.112], [-4.437, 3.286, 20.107]]}}, {"contact_face": "(100)", "contact_strains_percent": [4.6, 4.6], "area_angstrom2": 93.5, "formula": "In39Pd33Te46Zn40", "electron_barrier_eV": 1.25, "hole_barrier_eV": 0.71, "interface_energy_J_per_m2": 0.88, "k_mesh": [4, 4, 1], "largest_force_eV_per_angstrom": 0.043, "relaxation_settled": true, "thickest_mixed_layer_angstrom": 0.4, "contact_atoms": 72, "contact_atoms_over_3.6_angstrom_from_the_semiconductors": 51, "structure_from_the_learned_potential": {"lattice_angstrom": [[4.324, 8.647, 0.0], [-8.647, 4.324, 0.0], [0.181, 3.224, 41.697]], "species": ["In", "In", "In", "In", "In", "In", "In", "In", "Pd", "Pd", "Pd", "Pd", "Pd", "Pd", "Pd", "Pd", "In", "In", "In", "In", "In", "In", "In", "In", "Pd", "Te", "Te", "Te", "Te", "Te", "Zn", "Zn", "Zn", "Zn", "Zn", "Te", "Te", "Te", "Te", "Te", "Zn", "Zn", "Zn", "Zn", "Zn", "Te", "Te", "Te", "Te", "Te", "Zn", "Zn", "Zn", "Zn", "Zn", "Te", "Te", "Te", "Te", "Te", "Zn", "Zn", "Zn", "Zn", "Zn", "Te", "Te", "Te", "Te", "Te", "Zn", "Zn", "Zn", "Zn", "Zn", "Te", "Te", "Te", "Te", "Te", "Zn", "Zn", "Zn", "Zn", "Zn", "Te", "Te", "Te", "Te", "Te", "Zn", "Zn", "Zn", "Zn", "Zn", "Te", "Te", "Te", "Te", "Te", "Zn", "Zn", "Zn", "Zn", "Zn", "Te", "Te", "Te", "Te", "Te", "In", "In", "In", "In", "In", "In", "In", "Te", "Pd", "Pd", "Pd", "Pd", "Pd", "Pd", "Pd", "Pd", "In", "In", "In", "In", "In", "In", "In", "In", "Pd", "Pd", "Pd", "Pd", "Pd", "Pd", "Pd", "Pd", "In", "In", "In", "In", "In", "In", "In", "In", "Pd", "Pd", "Pd", "Pd", "Pd", "Pd", "Pd", "Pd"], "cartesian_positions_angstrom": [[-0.896, 10.76, -18.621], [-3.35, 6.631, -18.632], [-6.52, 5.379, -18.641], [-2.136, 3.244, -18.639], [0.904, 4.376, -18.616], [-4.324, 9.636, -18.597], [0.09, 7.592, -18.587], [3.404, 8.486, -18.615], [-4.3, 4.397, -17.252], [-0.005, 2.128, -17.154], [-1.152, 5.609, -17.084], [-3.143, 11.645, -17.088], [2.185, 6.426, -16.993], [-5.773, 7.613, -16.972], [-2.104, 8.655, -16.87], [1.494, 9.61, -16.946], [-0.902, 10.768, -15.624], [-3.345, 6.548, -15.608], [-6.529, 5.298, -15.572], [-2.102, 3.31, -15.575], [0.116, 7.718, -15.483], [-4.384, 9.522, -15.489], [0.841, 4.376, -15.406], [3.513, 8.523, -15.398], [-4.302, 4.331, -14.375], [0.008, 2.157, -13.163], [0.05, 6.291, -13.023], [-4.364, 10.98, -13.036], [-0.019, 10.716, -12.843], [-4.295, 6.588, -12.847], [-6.594, 6.508, -11.476], [-2.046, 2.155, -11.479], [2.166, 6.488, -11.488], [-2.111, 6.465, -11.438], [-2.204, 10.842, -11.438], [2.157, 4.336, -9.943], [-2.158, 8.654, -9.936], [-6.508, 4.356, -9.935], [2.178, 8.645, -9.948], [-2.13, 4.303, -9.934], [-4.319, 4.326, -8.421], [-4.32, 8.633, -8.404], [0.006, 8.667, -8.407], [0.011, 4.33, -8.382], [-8.651, 4.323, -8.384], [0.001, 10.821, -6.887], [-4.324, 6.477, -6.886], [-4.323, 10.799, -6.886], [0.001, 2.164, -6.873], [0.002, 6.502, -6.886], [2.162, 6.486, -5.35], [-2.162, 2.162, -5.35], [-2.162, 6.486, -5.35], [-2.162, 10.809, -5.35], [-6.486, 6.486, -5.35], [2.162, 8.647, -3.822], [-2.162, 4.324, -3.822], [-2.162, 8.647, -3.822], [-6.486, 4.324, -3.822], [-6.486, 8.647, -3.822], [-4.324, 8.647, -2.293], [0.0, 0.0, -2.293], [0.0, 4.324, -2.293], [0.0, 8.647, -2.293], [-4.324, 4.324, -2.293], [-4.324, 10.809, -0.764], [0.0, 2.162, -0.764], [0.0, 6.486, -0.764], [0.0, 10.809, -0.764], [-4.324, 6.486, -0.764], [-2.162, 6.486, 0.764], [-2.162, 10.809, 0.764], [-6.486, 6.486, 0.764], [2.162, 6.486, 0.764], [-2.162, 2.162, 0.764], [-2.162, 8.647, 2.293], [-6.486, 4.324, 2.293], [-6.486, 8.647, 2.293], [2.162, 8.647, 2.293], [-2.162, 4.324, 2.293], [0.0, 4.324, 3.822], [0.0, 8.647, 3.822], [-4.324, 4.324, 3.822], [-4.324, 8.647, 3.822], [-8.647, 4.324, 3.822], [0.0, 6.486, 5.35], [0.0, 10.809, 5.35], [-4.324, 6.486, 5.35], [-4.324, 10.809, 5.35], [0.0, 2.162, 5.35], [-6.487, 6.484, 6.86], [2.163, 6.501, 6.862], [-2.155, 2.155, 6.871], [-2.165, 6.469, 6.864], [-2.169, 10.816, 6.874], [2.156, 8.641, 8.414], [-6.471, 8.657, 8.394], [-2.206, 8.629, 8.395], [-6.477, 4.341, 8.406], [-2.111, 4.316, 8.412], [-0.032, 8.66, 9.893], [-4.273, 4.302, 9.903], [-4.321, 12.945, 9.938], [0.057, 4.309, 9.95], [-4.351, 8.664, 9.964], [-0.392, 10.799, 11.326], [-4.174, 6.416, 11.453], [-0.005, 6.554, 11.472], [0.194, 2.175, 11.465], [-4.56, 10.804, 11.517], [-2.022, 6.512, 13.662], [-2.881, 9.828, 13.732], [-8.251, 4.264, 13.876], [-1.016, 3.154, 13.871], [1.3, 7.504, 13.88], [-5.331, 5.434, 13.883], [-3.867, 2.051, 13.961], [-6.308, 8.624, 14.034], [-0.994, 8.607, 15.302], [-3.978, 7.634, 15.417], [-3.074, 4.49, 15.235], [2.595, 9.466, 15.339], [0.031, 5.263, 15.443], [-6.047, 3.179, 15.37], [-5.3, 10.841, 15.525], [1.202, 2.188, 15.532], [-1.974, 6.475, 16.944], [-3.073, 9.835, 16.927], [1.107, 7.495, 16.954], [-8.337, 4.246, 16.998], [-5.105, 5.444, 16.953], [-0.944, 3.089, 16.971], [-4.037, 2.084, 16.95], [-6.292, 8.63, 17.018], [-6.104, 3.273, 18.484], [-1.028, 8.739, 18.487], [-1.997, 0.896, 18.465], [-5.387, 10.84, 18.526], [-4.083, 7.664, 18.504], [-2.961, 4.232, 18.49], [0.128, 5.251, 18.485], [-7.232, 6.403, 18.521], [-5.05, 5.39, 20.025], [-4.072, 2.113, 20.043], [-0.814, 3.064, 20.013], [-8.406, 4.252, 20.016], [-3.14, 9.856, 20.004], [-1.979, 6.476, 20.003], [1.086, 7.532, 20.021], [-6.309, 8.607, 20.049], [-6.181, 3.266, 21.598], [-1.066, 8.749, 21.546], [-1.939, 0.947, 21.534], [-5.417, 10.864, 21.554], [-4.09, 7.636, 21.541], [-2.867, 4.206, 21.576], [0.129, 5.299, 21.496], [-7.226, 6.31, 21.536]]}, "structure_relaxed_in_r2scan": {"lattice_angstrom": [[4.324, 8.647, 0.0], [-8.647, 4.324, 0.0], [0.183, 3.23, 41.776]], "species": ["In", "In", "In", "In", "In", "In", "In", "In", "Pd", "Pd", "Pd", "Pd", "Pd", "Pd", "Pd", "Pd", "In", "In", "In", "In", "In", "In", "In", "In", "Pd", "Te", "Te", "Te", "Te", "Te", "Zn", "Zn", "Zn", "Zn", "Zn", "Te", "Te", "Te", "Te", "Te", "Zn", "Zn", "Zn", "Zn", "Zn", "Te", "Te", "Te", "Te", "Te", "Zn", "Zn", "Zn", "Zn", "Zn", "Te", "Te", "Te", "Te", "Te", "Zn", "Zn", "Zn", "Zn", "Zn", "Te", "Te", "Te", "Te", "Te", "Zn", "Zn", "Zn", "Zn", "Zn", "Te", "Te", "Te", "Te", "Te", "Zn", "Zn", "Zn", "Zn", "Zn", "Te", "Te", "Te", "Te", "Te", "Zn", "Zn", "Zn", "Zn", "Zn", "Te", "Te", "Te", "Te", "Te", "Zn", "Zn", "Zn", "Zn", "Zn", "Te", "Te", "Te", "Te", "Te", "In", "In", "In", "In", "In", "In", "In", "Te", "Pd", "Pd", "Pd", "Pd", "Pd", "Pd", "Pd", "Pd", "In", "In", "In", "In", "In", "In", "In", "In", "Pd", "Pd", "Pd", "Pd", "Pd", "Pd", "Pd", "Pd", "In", "In", "In", "In", "In", "In", "In", "In", "Pd", "Pd", "Pd", "Pd", "Pd", "Pd", "Pd", "Pd"], "cartesian_positions_angstrom": [[-0.911, 10.754, -18.62], [-3.326, 6.614, -18.637], [-6.514, 5.388, -18.656], [-2.14, 3.224, -18.666], [0.914, 4.378, -18.626], [-4.325, 9.66, -18.591], [0.073, 7.568, -18.583], [3.394, 8.49, -18.617], [-4.294, 4.391, -17.314], [-0.016, 2.122, -17.232], [-1.14, 5.579, -17.059], [-3.146, 11.676, -17.086], [2.166, 6.428, -17.015], [-5.751, 7.623, -17.003], [-2.107, 8.658, -16.886], [1.447, 9.603, -16.962], [-0.913, 10.775, -15.612], [-3.343, 6.542, -15.607], [-6.519, 5.309, -15.592], [-2.112, 3.309, -15.601], [0.1, 7.719, -15.471], [-4.379, 9.532, -15.502], [0.855, 4.356, -15.408], [3.495, 8.552, -15.402], [-4.303, 4.332, -14.37], [0.019, 2.158, -13.174], [0.045, 6.306, -13.007], [-4.358, 10.964, -13.03], [-0.03, 10.701, -12.836], [-4.289, 6.603, -12.84], [-6.588, 6.493, -11.47], [-2.044, 2.166, -11.482], [2.169, 6.488, -11.474], [-2.11, 6.468, -11.422], [-2.209, 10.839, -11.423], [2.155, 4.33, -9.934], [-2.16, 8.653, -9.915], [-6.515, 4.351, -9.917], [2.183, 8.65, -9.941], [-2.126, 4.302, -9.921], [-4.32, 4.324, -8.426], [-4.324, 8.631, -8.405], [0.011, 8.668, -8.412], [0.015, 4.328, -8.383], [-8.656, 4.325, -8.381], [0.002, 10.82, -6.878], [-4.324, 6.475, -6.878], [-4.325, 10.799, -6.876], [0.0, 2.165, -6.862], [0.003, 6.502, -6.878], [2.162, 6.486, -5.35], [-2.162, 2.162, -5.35], [-2.162, 6.486, -5.35], [-2.162, 10.809, -5.35], [-6.486, 6.486, -5.35], [2.162, 8.647, -3.822], [-2.162, 4.324, -3.822], [-2.162, 8.647, -3.822], [-6.486, 4.324, -3.822], [-6.486, 8.647, -3.822], [-4.324, 8.647, -2.293], [0.0, 0.0, -2.293], [0.0, 4.324, -2.293], [0.0, 8.647, -2.293], [-4.324, 4.324, -2.293], [-4.324, 10.809, -0.764], [0.0, 2.162, -0.764], [0.0, 6.486, -0.764], [0.0, 10.809, -0.764], [-4.324, 6.486, -0.764], [-2.162, 6.486, 0.764], [-2.162, 10.809, 0.764], [-6.486, 6.486, 0.764], [2.162, 6.486, 0.764], [-2.162, 2.162, 0.764], [-2.162, 8.647, 2.293], [-6.486, 4.324, 2.293], [-6.486, 8.647, 2.293], [2.162, 8.647, 2.293], [-2.162, 4.324, 2.293], [0.0, 4.324, 3.822], [0.0, 8.647, 3.822], [-4.324, 4.324, 3.822], [-4.324, 8.647, 3.822], [-8.647, 4.324, 3.822], [0.0, 6.486, 5.35], [0.0, 10.809, 5.35], [-4.324, 6.486, 5.35], [-4.324, 10.809, 5.35], [0.0, 2.162, 5.35], [-6.489, 6.475, 6.864], [2.165, 6.504, 6.864], [-2.155, 2.152, 6.88], [-2.165, 6.472, 6.86], [-2.169, 10.817, 6.885], [2.17, 8.637, 8.412], [-6.472, 8.654, 8.363], [-2.195, 8.621, 8.379], [-6.486, 4.341, 8.408], [-2.112, 4.326, 8.393], [-0.02, 8.637, 9.883], [-4.268, 4.315, 9.889], [-4.32, 12.94, 9.967], [0.061, 4.316, 9.916], [-4.35, 8.661, 9.923], [-0.392, 10.796, 11.287], [-4.192, 6.426, 11.45], [0.007, 6.54, 11.476], [0.187, 2.206, 11.44], [-4.549, 10.76, 11.498], [-2.035, 6.517, 13.65], [-2.81, 9.839, 13.689], [-8.275, 4.244, 13.914], [-1.022, 3.134, 13.874], [1.312, 7.521, 13.886], [-5.342, 5.417, 13.875], [-3.878, 2.086, 13.932], [-6.328, 8.623, 14.028], [-0.947, 8.562, 15.268], [-4.004, 7.665, 15.452], [-3.078, 4.503, 15.221], [2.548, 9.481, 15.34], [0.025, 5.263, 15.441], [-6.055, 3.199, 15.356], [-5.296, 10.817, 15.547], [1.244, 2.192, 15.547], [-1.973, 6.479, 16.929], [-3.048, 9.856, 16.911], [1.103, 7.488, 16.967], [-8.367, 4.256, 17.003], [-5.099, 5.455, 16.955], [-0.939, 3.083, 16.969], [-4.051, 2.08, 16.931], [-6.285, 8.63, 17.036], [-6.121, 3.295, 18.465], [-1.039, 8.74, 18.469], [-2.029, 0.908, 18.477], [-5.385, 10.831, 18.571], [-4.054, 7.677, 18.545], [-2.99, 4.234, 18.456], [0.144, 5.235, 18.519], [-7.234, 6.414, 18.56], [-5.061, 5.365, 20.068], [-4.099, 2.123, 20.073], [-0.839, 3.078, 20.05], [-8.417, 4.268, 20.053], [-3.104, 9.866, 20.049], [-1.971, 6.455, 20.024], [1.103, 7.544, 20.06], [-6.296, 8.612, 20.089], [-6.205, 3.266, 21.701], [-1.041, 8.705, 21.608], [-1.953, 0.984, 21.615], [-5.369, 10.885, 21.634], [-4.088, 7.612, 21.55], [-2.895, 4.182, 21.658], [0.13, 5.32, 21.527], [-7.242, 6.339, 21.594]]}}], "notes_on_the_results": {"notes": ["in cells 1, 2, 3 and 4 the two interfaces together are rich in the semiconductor's anions, as the search could choose among a face's endings and add atoms; a real contact with fewer to draw on could have another barrier", "the search could add or remove atoms at the chemical potentials given, as if from a reservoir, and the interface energy includes what that gained; had the two crystals been their only source, with pure elements left over, the same cells would give 1.14 J/m², or less if those elements reacted in turn", "the calculated gap is 0.2 to 0.4 eV narrower than the measured one"]}, "run_times": ["structure search with the learned potential PET-MAD, 5 runs (66 to 158 atoms): 346 to 888 s each on 16 vCPUs (AMD EPYC).", "r²SCAN relaxation in our DFT code, 4 runs (66 to 158 atoms): 54 to 295 s each on 16 vCPUs (AMD EPYC, Intel Xeon).", "r²SCAN single point in our DFT code (66 atoms): 162 s on 16 vCPUs (AMD EPYC).", "r²SCAN single point in our DFT code, 3 runs (142 to 158 atoms): 207 to 523 s each on 60 vCPUs (AMD EPYC, Intel Xeon)."]}